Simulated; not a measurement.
{"formula": "AgBi2CuO2Se2", "space_group": "P-4m2", "property": "Seebeck coefficient against doping and temperature", "of": {"carriers": "holes"}, "method": {"name": "Boltzmann equation at a constant relaxation time, on r²SCAN's bands with spin–orbit coupling", "program": "The DFT code and BoltzTraP2 26.3.1", "known_error": "In our tests on 18 doped crystals with gaps under 1 eV in r²SCAN, it missed 76 measured coefficients by 24 μV/K in the median, and nine in ten by under 100. Our checks add no k-points between the lines that a note describes, so a value can occasionally be off by several times what they show, above all where many bands cross near an edge, as in a supercell."}, "notes": ["The undoped values hang on the gap, and the coefficient above all on the assumption that electrons and holes have the same relaxation time. At 300 K they hold only for a perfect crystal, since a real one's defects can outnumber so few carriers.", "Each mass is that of one parabolic band with as many holes and the same conductivity or Seebeck coefficient. Those are of the holes alone, and count the undoped crystal's own among them.", "The values without an axis are for grains of all orientations side by side.", "While one sign of carrier conducts, the coefficient depends on how the relaxation time changes with energy, and not on its length. The second set of values has scattering in proportion to the density of states, which in doped crystals missed measurements by more, nearly always falling short, and sometimes had the wrong sign.", "Doping only moves the Fermi level in the static crystal's bands, which is crude at 10²¹ per cm³. Phonon drag and polarons are left out, and whether the crystal can be so doped or so heated isn't calculated.", "The remaining notes are on the crystal's structure and ground state.", "r²SCAN binds monovalent Cu in oxides too weakly against divalent Cu and the metal, by about 0.1 eV for each Cu atom in our test against measurement. So it makes Cu₂O unstable against CuO and Cu, though the real one is stable.", "The ground state's two gaps alone don't show whether spin–orbit coupling has inverted the bands.", "r²SCAN puts Cu's and Ag's filled d levels too high, so such a compound's gap is typically 0.6 to 1.1 eV too narrow, and can close.", "With spin–orbit coupling a gap in r²SCAN is usually too narrow, unless the bands are inverted, so it needn't be nearer the real one than the gap without."], "caution": "Some of these results are doubtful; see the notes after them.", "values": {"net_doping_per_cm3": [1e+18, 1e+19, 1e+20, 1e+21], "seebeck_coefficient_microvolt_per_K": {"300 K": [606, 409, 224, 98], "600 K": [-51, 452, 330, 153], "900 K": [-136, -33, 333, 188]}, "seebeck_coefficient_with_scattering_by_density_of_states_microvolt_per_K": {"300 K": [515, 326, 140, 9], "600 K": [-326, -218, 222, 87], "900 K": [-206, -229, -131, 129]}, "seebeck_coefficient_by_axis_microvolt_per_K": {"a": {"300 K": [608, 411, 227, 102], "600 K": [-61, 454, 335, 158], "900 K": [-147, -44, 336, 192]}, "c": {"300 K": [595, 398, 212, 78], "600 K": [15, 440, 304, 121], "900 K": [-34, 68, 316, 152]}}, "conductivity_over_relaxation_time_1e18_per_ohm_m_s": {"300 K": [0.043, 0.42, 4.0, 27], "600 K": [0.15, 0.29, 2.6, 21], "900 K": [1.1, 0.94, 2.1, 17]}, "conductivity_over_relaxation_time_by_axis_1e18_per_ohm_m_s": {"a": {"300 K": [0.053, 0.53, 4.9, 34], "600 K": [0.19, 0.37, 3.3, 27], "900 K": [1.5, 1.3, 2.7, 23]}, "c": {"300 K": [0.022, 0.22, 2.0, 12], "600 K": [0.06, 0.13, 1.1, 8.1], "900 K": [0.31, 0.29, 0.78, 6.0]}}, "undoped_seebeck_coefficient_microvolt_per_K": {"300 K": -277, "600 K": -176, "900 K": -146}, "undoped_seebeck_coefficient_with_scattering_by_density_of_states_microvolt_per_K": {"300 K": -642, "600 K": -303, "900 K": -203}, "undoped_seebeck_coefficient_by_axis_microvolt_per_K": {"a": {"300 K": -279, "600 K": -186, "900 K": -156}, "c": {"300 K": -270, "600 K": -106, "900 K": -44}}, "undoped_conductivity_over_relaxation_time_1e18_per_ohm_m_s": {"300 K": 0.0012, "600 K": 0.17, "900 K": 1.1}, "undoped_conductivity_over_relaxation_time_by_axis_1e18_per_ohm_m_s": {"a": {"300 K": 0.0015, "600 K": 0.23, "900 K": 1.5}, "c": {"300 K": 0.00064, "600 K": 0.068, "900 K": 0.32}}, "undoped_carriers_of_each_sign_per_cm3": {"300 K": 7400000000000000.0, "600 K": 1.4e+18, "900 K": 1.1e+19}, "fermi_level_below_the_valence_band_top_eV": {"300 K": [-0.11, -0.05, 0.01, 0.11], "600 K": [-0.27, -0.19, -0.07, 0.07], "900 K": [-0.34, -0.31, -0.17, 0.03]}, "conductivity_mass_in_electron_masses": {"300 K": [0.66, 0.67, 0.71, 1.1], "600 K": [1.1, 1.1, 1.1, 1.4], "900 K": [1.4, 1.4, 1.5, 1.6]}, "seebeck_mass_in_electron_masses": {"300 K": [2.4, 2.4, 2.5, 3.5], "600 K": [3.0, 3.0, 3.0, 3.1], "900 K": [2.9, 2.9, 2.9, 2.9]}, "highest_power_factor_over_relaxation_time_1e10_W_per_m_K2_s": {"300 K": 27, "600 K": 49, "900 K": 60}, "doping_at_that_power_factor_per_cm3": {"300 K": 7e+20, "600 K": 8e+20, "900 K": 1e+21}, "seebeck_coefficient_at_that_power_factor_microvolt_per_K": {"300 K": 117, "600 K": 172, "900 K": 188}, "gap_of_these_bands_eV": 0.39}, "structure": {"cell": {"a": 3.949, "c": 9.36}, "sites": [["Ag", "1a", 0, 0, 0], ["Bi", "2g", 0, 0.5, 0.367], ["Cu", "1b", 0.5, 0.5, 0], ["O", "1c", 0.5, 0.5, 0.5], ["O", "1d", 0, 0, 0.5], ["Se", "2g", 0, 0.5, 0.8104]], "relaxed_in": "r²SCAN", "starting_structure": "a calculated one from the Open Quantum Materials Database"}, "ground_state": {"method": "r²SCAN", "program": "dft", "energy_above_hull_meV_per_atom": 27, "magnetic_order": "none"}, "notes_on_the_results": {"notes": ["The undoped crystal's own electrons and holes change the coefficient by 10 μV/K or more up to 10¹⁹ per cm³ at 600 K and up to 10²⁰ at 900 K, and the second set's often at heavier doping and lower temperature too. Those values, of which some even have their sign reversed, hang on the gap, and on giving electrons and holes the same relaxation time. r²SCAN usually makes a gap too narrow. HSE06 gives these bands a gap of 0.83 eV.", "The bands have a gap of 0.39 eV, against a gap of 0.65 eV without spin–orbit coupling.", "Within 0.3 eV of their top, the valence bands have maxima at a point near k = (0.19, 0.19, 0) (4 valleys), at Z (one valley, 0.08 eV lower), at a point near k = (0.3, 0, 0.5) (4 valleys, 0.09 eV lower) and at Z (one valley, 0.28 eV lower). Here k is in the reciprocal axes of the conventional cell. Valleys with a barrier of under 15 meV between them count as one. Where two bands cross, the interpolation can make the crossing look like a valley.", "The sums count the calculated bands' states within 1.2 eV of the band edges, with BoltzTraP2's limit on the Fermi function's argument (fd._FD_XMAX) set to 60. For the second set, our script finds the mean squared velocity at each energy in bins of 0.005 meV, on up to eight randomly shifted k-meshes.", "BoltzTraP2 interpolated the bands from 1,135 k-points that symmetry leaves distinct, and misses further points near the edges by about 1 meV. The crystal's lattice planes lie up to 9.4 Å apart, so each k-point near a band edge was put on a line of 16 across the zone, at right angles to those planes. As a check, the sums were repeated with lines of half as many, and with a Fourier series that is smoother from one line to the next, each time with other random shifts. That changes the given tables of Seebeck coefficients and conductivities by 1% or less, with a coefficient's size taken as at least 86 μV/K and at most 500.", "The highest power factor is sought among the dopings of 10¹⁷ to 10²¹ per cm³ that give the coefficient the carriers' own sign, and leave the Fermi level within 0.5 eV of the gap. At 900 K it is still rising at one of those limits."]}, "run_times": {"this_property": ["r²SCAN+SOC single point with band energies, 3 runs (8 atoms, 128 k-points): from 22 s (bands at 40 k-points) to 50 s (bands at 142 k-points) on 16 vCPUs (Intel Xeon), summing to 1.8 min.", "r²SCAN+SOC single point with band energies (8 atoms, 128 k-points, bands at 3 k-points): 29 s on 4 vCPUs (Intel Xeon).", "r²SCAN+SOC single point with band energies, 4 runs (8 atoms, 128 k-points): from 6.7 min to 15 min (both of those: bands at 210 k-points) on 4 vCPUs (Intel Xeon), summing to 47 min.", "BoltzTraP2, band interpolation and Boltzmann transport, 3 runs (8 atoms, 12 bands): from 40 s to 54 s (both of those: 1,135 irreducible k-points) on 4 vCPUs (Intel Xeon), summing to 2.2 min.", "BoltzTraP2, band interpolation and search for valleys (8 atoms, 12 bands, 300 irreducible k-points): 13 s on 4 vCPUs (Intel Xeon).", "Together these used 3.8 vCPU-hours."]}}